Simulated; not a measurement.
{"formula": "SrPt2GaSi", "space_group": "P4/nmm", "property": "optical response and colour of a metal", "method": {"name": "r²SCAN", "program": "dft", "known_error": "In our tests on 21 metals, its reflectance near 633 nm missed the measured one by 4 percentage points in the median, but by 19 to 28 in copper, TiN and AuAl₂, and in an earlier test by 38 in VN."}, "notes": ["The spectrum is that of independent particles, without local fields or spin–orbit coupling. The free electrons' damping isn't calculated, but taken as 0.1 eV. The transitions between bands are smeared by 0.1 eV, and their lifetimes, which would smooth peaks and dips, are left out.", "A reflectance is a flat surface's at normal incidence, and the colour is that of its mirror reflection in daylight. They and ε are means over polarisations. The film is free-standing and has that mean ε, and the sunlight is AM1.5G. The sphere is far smaller than the wavelength, and a value for a range is a mean over photon energy.", "The lowest plasmon is taken as the first energy at which ε₁ rises through zero with an ε₂ under 2, or under 5 if that zero is sharp. The strongest peak of energy loss can lie far higher. Over 8 eV ε₁ often grazes zero, so the plasmon can be many eV wide, and another zero could have counted. Its energy hasn't been tested against measurement."], "values": {"unscreened_plasma_energy_of_free_electrons_eV": 4.32, "least_unscreened_plasma_energy_over_polarisations_eV": 3.13, "polarisation_of_plasmon_and_onset": "across c", "lowest_plasmon_eV": 12.73, "interband_onset_eV": null, "reflectance_percent": {"450 nm": 50, "550 nm": 68, "633 nm": 67, "650 nm": 67}, "permittivity_at_633_nm": {"ε1": -11, "ε2": 17}, "interband_ε2": {"0.5 eV": 46, "0.75 eV": 53, "1 eV": 45, "1.25 eV": 34, "1.5 eV": 27, "2 eV": 16, "3 eV": 6.6, "5 eV": 4.8}, "plasmonic_quality_−ε1/ε2_at_633_nm": 0.69, "colour_CIELAB": {"L*": 85, "a*": -4, "b*": 13, "C*": 14}, "sunlight_absorbed_by_an_opaque_piece_percent": 34, "daylight_through_a_10_nm_film_percent": 32, "width_of_hyperbolic_range_eV": 0.0, "absorption_of_a_small_sphere_in_water_um2_per_um3": {"400 to 700 nm": 28, "700 to 1350 nm": 4.2}, "mean_interband_ε2_from_800_to_2500_nm": 42}, "structure": {"origin_choice": 2, "cell": {"a": 4.292, "c": 10.335}, "sites": [["Sr", "2c", 0.25, 0.25, 0.256], ["Pt", "2a", 0.75, 0.25, 0], ["Pt", "2c", 0.25, 0.25, 0.613], ["Ga", "2c", 0.25, 0.25, 0.8663], ["Si", "2b", 0.75, 0.25, 0.5]], "relaxed_in": "r²SCAN", "starting_structure": "a calculated one from the Open Quantum Materials Database"}, "ground_state": {"method": "r²SCAN", "program": "dft", "energy_above_hull_meV_per_atom": 35, "magnetic_order": "none"}, "notes_on_the_results": {"notes": ["The free electrons' plasma energy is 4.32 eV (4.8 across c and 3.1 along c). The plasmon is given for light polarised across c, where the crystal conducts best. That polarisation's ε₁ first rises through zero at 4.48 eV, but with an ε₂ of 4.7 that is too damped to count as a plasmon. With such a loss a zero counts only if its width is under a fifth of its energy, and this one's width is more than that energy. The lowest zero that is sharp, or has little loss, is the plasmon at 12.73 eV.", "Up to 8 eV, the mean ε₂ of the transitions between bands has a local peak of 6.5 at 5.8 eV. For light polarised across c, the ε₂ of the transitions between bands is already over 1 at 0.3 eV, the lowest energy that is looked at, so no onset is given. A clear window, in which it stays under 1 just above the plasmon, is looked for only where the plasmon lies under 5 eV.", "At 633 nm, by axis, ε is −9.1 + 17i across c and −16 + 15i along c. Depending on the polarisation, it reflects 64% across c and 74% along c, a contrast of 10 points.", "Between 0.5 and 5 eV, a small sphere of it in water absorbs with its most prominent peak at 4.20 eV, where its cross-section for each volume is 61 μm² per μm³ and ε is −0.92 + 5.0i for the polarisation that absorbs most. The sphere's plasmon needs ε₁ near −3.5 and a small ε₂.", "From 5.81 eV to 7.36 eV, ε₁ is negative for one polarisation and positive for another, and that is the widest of several such stretches. But to count as hyperbolic it has to be larger in size than ε₂ in both, and no such range is 0.05 eV wide. Within that stretch it comes nearest at 7.08 eV, where ε is 1.3 + 4.7i across c and −0.66 + 4.4i along c.", "The remaining notes are on the crystal's structure and ground state.", "The crystal lies 35 meV per atom above another structure of this formula, one from OQMD in space group P4/nmm too but with its atoms arranged differently."]}, "run_times": {"this_property": ["r²SCAN single point with independent-particle optics (10 atoms, 294 k-points, 147-point k-mesh for the optics, 154 bands, k·p interpolation between the k-points): 2.1 min on 4 vCPUs (Intel Xeon)."]}}